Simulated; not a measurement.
{"formula": "HgIn2Se3", "space_group": "C2/m", "property": "relaxed structure and formation energy", "method": {"name": "r²SCAN+rVV10", "program": "dft", "known_error": "On layered crystals in our tests, it missed measured formation enthalpies by 0.08 eV per atom and volumes by 1.9% on average. Its competing phases and elements may have used any of our builds. Put on one zero, their energies agreed within 0.13 meV per atom in nine of ten, but about one magnetic run in fifty ended in another state."}, "notes": ["A learned potential took the relaxation's first steps, and DFT finished it. No distortion of lower symmetry was looked for, except any that an order of spins or orbitals brings, so the crystal may be unstable against one.", "The values with spin–orbit coupling rest on a further run, with no atom moved. All the others leave it out.", "The hull is built from a list of measured and predicted phases of these elements, in the same method. Most of those were relaxed by a learned potential and then loosely by DFT, which in a few left the potential's cell as it was.", "A label such as In1 counts that element's sites, in the structure's order.", "The formation energy is relative to solid Hg, fcc In and trigonal Se.", "Our list of phases has no other structure of this formula, so none was compared.", "The gap in r²SCAN+rVV10 is typically 20 to 30% too narrow, by our tests."], "structure": {"cell": {"a": 20.831, "b": 4.061, "c": 8.884, "beta": 94.36}, "sites": [["Hg", "4i", 0.1821, 0, 0.4397], ["In", "4i", 0.2033, 0, 0.7406], ["In", "4i", 0.4552, 0, 0.3291], ["Se", "4i", 0.0855, 0, 0.8438], ["Se", "4i", 0.2255, 0, 0.1617], ["Se", "4i", 0.4213, 0, 0.6054]], "relaxed_in": "r²SCAN+rVV10", "before_relaxation": {"source": "a calculated one from the Alexandria database", "space_group": "C2/m", "cell": {"a": 21.322, "b": 4.14, "c": 9.278, "beta": 95.22}, "sites": [["Hg", "4i", 0.1801, 0, 0.4317], ["In", "4i", 0.2028, 0, 0.7263], ["In", "4i", 0.4547, 0, 0.3348], ["Se", "4i", 0.0876, 0, 0.8297], ["Se", "4i", 0.229, 0, 0.1685], ["Se", "4i", 0.4226, 0, 0.6022]]}}, "values": {"formation_energy_eV_per_atom": -0.505, "energy_above_hull_meV_per_atom": 56, "cohesive_energy_eV_per_atom": 2.86, "band_gap_eV": 1.49, "gap_is_direct": false, "least_direct_gap_eV": 1.59, "density_g_per_cm3": 5.91, "volume_Å3_per_atom": 31.22, "magnetic_order": "none", "formation_energy_with_spin_orbit_eV_per_atom": -0.507, "band_gap_with_spin_orbit_eV": 1.47, "least_direct_gap_with_spin_orbit_eV": 1.56, "dimensions_of_bonding": 2, "is_polar": false, "nearest_neighbours_Å": {"In–Se": 2.59, "Hg–In": 2.68}, "neighbours": {"Hg": "1 In at 2.68 Å and 3 Se (1 at 2.69 and 2 at 2.97 Å) [HgSe₃, with angles of 86 and 100°]", "In1": "3 Se (2 at 2.62 and 1 at 2.68 Å) and 1 Hg at 2.68 Å [InSe₃, with angles of 101 and 113°]", "In2": "4 Se (1 at 2.59, 1 at 2.60 and 2 at 2.65 Å) [InSe₄ tetrahedron, angles 97 to 117°]", "Se1": "3 In (2 at 2.65 and 1 at 2.68 Å)", "Se2": "2 In at 2.62 Å and 1 Hg at 2.69 Å", "Se3": "2 In at 2.59 and 2.60 Å (83° apart) and 2 Hg at 2.97 Å"}, "shortest_distances_of_other_pairs_Å": {"In–In": 3.44, "Hg–Hg": 3.58}, "lowest_mixture_of_other_formulas": [{"formula": "In2Se3", "space_group": "I4_1/amd", "share_of_atoms": 0.833, "formation_energy_eV_per_atom": -0.674, "structure_is_by_analogy": true}, {"formula": "Hg", "share_of_atoms": 0.167}], "energy_above_that_mixture_meV_per_atom": 56}, "notes_on_the_results": {"notes": ["Through its 3 Se, Hg shares corners with 2 Hg (Hg–Se–Hg 86°) and 6 In. Through its 3 Se, In1 shares corners with 2 Hg and 4 In (In–Se–In 94 to 101°). Through its 4 Se, In2 shares an edge with 1 In, and corners with 4 Hg and 4 In (In–Se–In 94 to 100°).", "The strongest bonds, judged by their lengths, form layers, and the shortest contact between those is Se–Se at 3.72 Å.", "No moments survive from a start with parallel spins.", "The band gap is indirect, from a point near k = (0.01, 0.14, 0.43) to the zone-boundary point k = (0, 0, 0.5). At their nearest, the two edges' k-points lie 0.23 Å⁻¹ apart. The least direct gap lies at a point near k = (0.18, 0, −0.5). Here k is in the reciprocal axes of the conventional cell."]}, "run_times": {"relaxation_and_ground_state": ["The learned potential PET-MAD, first guess at the structure, which DFT may not use (12 atoms): 9 s on 4 vCPUs (Intel Xeon).", "r²SCAN+rVV10 single point, 2 runs (12 atoms): 12 s (25 k-points) and 25 s (24 k-points, spin-polarised) on 4 vCPUs (Intel Xeon).", "r²SCAN+rVV10 relaxation, 2 runs (12 atoms): 28 s (24 k-points, 10 steps) and 35 s (135 k-points, 2 steps) on 4 vCPUs (Intel Xeon 6975P-C).", "r²SCAN+rVV10 single point with band energies, 2 runs (12 atoms, 36 k-points): 3 s (bands at 64 k-points) and 3 s (bands at 37 k-points) on one H100 GPU.", "r²SCAN+rVV10 single point with band energies, 2 runs (12 atoms, 36 k-points): 13 s (bands at 22 k-points) and 23 s (bands at 40 k-points) on 4 vCPUs.", "r²SCAN+rVV10+SOC single point with band energies (12 atoms, 25 k-points, bands at 13 k-points): 3 s on one H100 GPU.", "Together these used 9.7 vCPU-minutes and 9 s of an H100."]}}